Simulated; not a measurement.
{"formula": "CuTi2(PO4)3", "space_group": "R-3c", "property": "elastic stiffness", "method": {"name": "r²SCAN, from the stresses under strains of about 1% with the atoms relaxed, at 0 K", "program": "dft", "known_error": "In our tests of r²SCAN on semiconductors and insulators without moments, the bulk modulus was typically 6% from the measured one (167 crystals), and the shear modulus 4%, mostly too high (57)."}, "notes": ["The constants are the independent ones, in Voigt's notation, with x along a and y in the plane of a and b.", "The first three moduli are a polycrystal's, as Hill's means of Reuss's and Voigt's bounds, and they give the sound speeds and the Debye temperature. The hydrostatic bulk modulus is a single crystal's, in the limit of zero pressure. The minimum conductivity is Cahill's estimate of what vibrations alone would carry in the same solid fully disordered, at high temperature, and isn't the crystal's.", "An elastically stable crystal can still have unstable vibrations.", "The remaining notes are on the crystal's structure and ground state.", "r²SCAN binds monovalent Cu in oxides too weakly against divalent Cu and the metal, by about 0.1 eV for each Cu atom in our test against measurement. So it makes Cu₂O unstable against CuO and Cu, though the real one is stable.", "r²SCAN puts Cu's and Ag's filled d levels too high, so such a compound's gap is typically 0.8 to 1.5 eV too narrow, and can close."], "values": {"bulk_modulus_GPa": 131, "shear_modulus_GPa": 52.3, "young_modulus_GPa": 138, "poisson_ratio": 0.32, "elastically_stable": true, "elastic_constants_GPa": {"C11": 243, "C12": 108, "C13": 83.9, "C33": 167, "C44": 41.1, "C14": -12.1}, "density_g_per_cm3": 3.33, "hydrostatic_bulk_modulus_GPa": 127, "bulk_modulus_bounds_GPa": [127, 134], "shear_modulus_bounds_GPa": [49.6, 55.0], "universal_anisotropy_index": 0.6, "bulk_over_shear_modulus": 2.5, "young_moduli_along_x_y_z_GPa": [173, 173, 127], "linear_compressibilities_along_x_y_z_per_TPa": [1.86, 1.86, 4.12], "longitudinal_sound_speed_km_per_s": 7.76, "transverse_sound_speed_km_per_s": 3.96, "mean_sound_speed_km_per_s": 4.44, "debye_temperature_K": 573, "minimum_lattice_thermal_conductivity_W_per_m_K": 1.6}, "structure": {"cell": {"a": 8.572, "c": 20.879}, "sites": [["Cu", "6b", 0, 0, 0], ["Ti", "12c", 0, 0, 0.1407], ["P", "18e", 0.2891, 0, 0.25], ["O", "36f", 0.0026, 0.1885, 0.19], ["O", "36f", 0.024, 0.1892, 0.9194]], "relaxed_in": "r²SCAN", "starting_structure": "a calculated one from the Materials Project"}, "ground_state": {"method": "r²SCAN", "program": "dft", "energy_above_hull_meV_per_atom": 13, "magnetic_order": "none"}, "run_times": {"this_property": ["r²SCAN relaxation in a fixed cell for the elastic constants, 5 runs (36 atoms, 5×5×5 k-mesh): from 15 s (4 steps) to 69 s (6 steps) on 16 vCPUs (AMD EPYC), summing to 4.6 min.", "r²SCAN single point for the elastic constants (36 atoms, 5×5×5 k-mesh): 14 s on 16 vCPUs (AMD EPYC).", "Together these used 77 vCPU-minutes."]}}